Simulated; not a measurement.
{"formula": "K2InGaO4", "space_group": "I-4", "property": "Bader charges", "method": {"name": "r²SCAN, with Bader's analysis of the density", "program": "our DFT code", "known_error": "In our tests on over 100 crystals, our DFT code's and VASP's mean charges of an element differed by 0.01 e in the median, and by about 0.3 e at most, in perchlorates, where our DFT code's match a calculation with all the electrons."}, "notes": ["A Bader charge is not an oxidation state: in a salt it's usually smaller, and in an alloy it also counts how the atoms share the space.", "Our own script averages the atoms' charges, and gives any maximum of the density on a bond between two like atoms of a non-metal or metalloid to those atoms.", "The remaining notes are on the crystal's structure and ground state.", "The gap in r²SCAN is typically 20 to 30% too narrow, by our tests."], "values": {"mean_charges_e": {"K": 0.84, "In": 1.81, "Ga": 1.89, "O": -1.35}, "mean_basin_volumes_Å3": {"K": 19.1, "In": 15.2, "Ga": 9.3, "O": 17.2}}, "structure": {"cell": {"a": 5.836, "c": 7.728}, "sites": [["K", "2a", 0, 0, 0], ["K", "2c", 0, 0.5, 0.25], ["In", "2b", 0, 0, 0.5], ["Ga", "2d", 0, 0.5, 0.75], ["O", "8g", 0.1487, 0.2686, 0.6301]], "relaxed_in": "r²SCAN", "starting_structure": "a calculated one from the Alexandria database"}, "ground_state": {"method": "r²SCAN", "program": "our DFT code", "energy_above_hull_meV_per_atom": 58, "magnetic_order": "none"}, "run_times": {"this_property": ["Our DFT code, r²SCAN single point with Bader charges (8 atoms, 7×7×7 k-mesh): 21 s on 4 vCPUs (Intel Xeon)."]}}